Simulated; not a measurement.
{"formula": "Y2Pt3AlSi4", "space_group": "P-4m2", "property": "Bader charges", "method": {"name": "r²SCAN, with Bader's analysis of the density", "program": "our DFT code", "known_error": "In our tests on over 100 crystals, our DFT code's and VASP's mean charges of an element differed by 0.01 e in the median, and by about 0.3 e at most, in perchlorates, where our DFT code's match a calculation with all the electrons."}, "notes": ["Sites are numbered by element in the order of the structure's list, and are given only where an element's atoms differ by 0.05 e or more.", "A Bader charge is not an oxidation state: in a salt it's usually smaller, and in an alloy it also counts how the atoms share the space.", "Our own script averages the atoms' charges, and gives any maximum of the density on a bond between two like atoms of a non-metal or metalloid to those atoms.", "Electrons between the atoms, as in an electride, count as an atom's unless the density has a maximum there.", "The values leave out spin–orbit coupling."], "values": {"mean_charges_e": {"Y": 1.78, "Pt": -2.19, "Al": 1.86, "Si": 0.29}, "charges_of_unlike_sites_e": {"Pt1": -1.82, "Pt2": -2.37, "Si1": 1.15, "Si2": 1.15, "Si3": -0.58}, "mean_basin_volumes_Å3": {"Y": 14.8, "Pt": 25.3, "Al": 7.0, "Si": 14.7}}, "structure": {"cell": {"a": 4.05, "c": 10.463}, "sites": [["Y", "2g", 0, 0.5, 0.2494], ["Pt", "1a", 0, 0, 0], ["Pt", "2g", 0, 0.5, 0.6271], ["Al", "1b", 0.5, 0.5, 0], ["Si", "1c", 0.5, 0.5, 0.5], ["Si", "1d", 0, 0, 0.5], ["Si", "2g", 0, 0.5, 0.8548]], "relaxed_in": "r²SCAN", "starting_structure": "a calculated one from the Alexandria database"}, "ground_state": {"method": "r²SCAN", "program": "our DFT code", "energy_above_hull_meV_per_atom": 9, "magnetic_order": "none"}, "run_times": {"this_property": ["Our DFT code, r²SCAN single point with Bader charges (10 atoms, 486 k-points): 33 s on 4 vCPUs (AMD EPYC)."]}}